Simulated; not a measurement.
{"formula": "FrCoFeF6", "space_group": "Imma", "property": "refractive index and optical absorption", "method": {"name": "r²SCAN+U by independent particles, moved to HSE06's gap, without excitons, local fields, phonons or spin–orbit coupling", "program": "dft", "known_error": "We have no test on magnets, and in our tests on 54 other crystals with direct gaps over 1.2 eV, it missed the refractive index measured below the gap by 3% on average."}, "notes": ["In a magnet one shift for all transitions is crude, and those within an ion's own shell, which colour many such crystals, are missing.", "The onsets share the error of HSE06's gap. In our tests on 44 magnetic insulators of 3d metals, HSE06 missed the measured gap, mostly an edge of absorption, by 0.7 eV on average, and was usually too wide.", "Coordinates of k are in the reciprocal axes of the conventional cell.", "The remaining notes are on the crystal's structure and ground state.", "Nearly all the compounds of Fr from which the hull is built are copies of like elements' compounds, so a missing competing phase is likelier than usual.", "In our tests on five chlorides and bromides, the gap in r²SCAN with a U was up to 1.5 eV too narrow. We have tested no fluoride, whose gap may be several eV too narrow.", "r²SCAN+U can choose the wrong magnetic order, or give one to a crystal that really has none."], "caution": "Some of these results are doubtful; see the notes after them.", "structure": {"cell": {"a": 7.374, "b": 7.425, "c": 10.572}, "sites": [["Fr", "4e", 0, 0.25, 0.6182], ["Co", "4c", 0.25, 0.25, 0.25], ["Fe", "4a", 0, 0, 0], ["F", "4e", 0, 0.25, 0.3218], ["F", "4e", 0, 0.25, 0.9356], ["F", "16j", 0.1864, 0.0542, 0.1209]], "relaxed_in": "r²SCAN+U (U = 2.3 eV on Co and 2.5 eV on Fe)", "starting_structure": "a guess, made by putting other elements into another crystal's structure, with its cell estimated from like compounds, by learned potentials and a fit to DFT's volumes"}, "values": {"refractive_index_at_long_wavelengths": 1.57, "electronic_permittivity": 2.47, "refractive_index_at_589_nm": 1.59, "refractive_index_at_589_nm_by_polarisation": {"along a": 1.6, "along b": 1.57, "along c": 1.61}, "birefringence_at_long_wavelengths": 0.032, "birefringence_at_589_nm": 0.039, "abbe_number": null, "onset_of_direct_absorption_at_1_per_μm_eV": 3.9, "onset_above_band_gap_eV": 1.43, "onset_of_direct_absorption_at_10_per_μm_eV": 4.69, "direct_absorption_at_589_nm_per_μm": 0, "efficiency_of_an_ideal_solar_cell_0.5_μm_thick_by_direct_absorption_percent": 0.8}, "ground_state": {"method": "r²SCAN+U", "program": "dft", "energy_above_hull_meV_per_atom": 0, "magnetic_order": "ferrimagnetic"}, "notes_on_the_results": {"notes": ["Every transition is moved up by 1.10 eV, which makes the least direct gap 3.22 eV, as in HSE06. The band gap in HSE06 is 2.46 eV, and without a phonon or the flip of a spin nothing is absorbed between the two.", "The transition across r²SCAN+U's least direct gap, at the zone-boundary point k = (0, 0, 1), is weak: its Kane energy 2|p|²/m is 0.03 eV, as a mean over polarisations (0.00 along a, 0.08 along b and 0.00 along c). That is summed over the 2 transitions within about 0.03 eV of the lowest. No transition at that point up to 3.0 eV higher has a mean Kane energy of 1 eV.", "Direct absorption that is under 1 per μm, but can still matter in a thick piece, begins at the least direct gap of 3.22 eV.", "Some polarisation reaches 1 per μm at 3.44 eV, but from 3.65 to 3.87 eV none does, and only at 3.94 eV do they all. By axis, it is first reached at 3.44 eV along a, 3.94 eV along b and 3.56 eV along c. In between, the strongest absorption falls back to 0.70 per μm, at 3.81 eV.", "Up to 10 eV, the mean ε₂, smoothed by 0.1 eV, has 5 peaks, of which the lowest in energy and the most prominent are 0.59 at 4.7 eV, 0.69 at 5.6 eV, 0.93 at 6.3 eV and 0.82 at 7.8 eV.", "The mean index rises by 0.0178 from 656 to 486 nm, for an Abbe number of 33.3, which doesn't count, since with the flip of a spin the crystal could absorb some of that light across its band gap.", "Sunlight (AM1.5G) offers 6.7 mA/cm² above the band gap of 2.46 eV, of which a film 500 nm thick on a mirror, with no reflection at its front, absorbs 0.4 by direct transitions. With only the radiative loss of a perfect absorber with that gap, a film's efficiency would be 0.8%.", "A weaker band lies below the main absorption, and the onset at 1 per μm may be either's."]}, "run_times": {"this_property": ["HSE06 single point with band energies (18 atoms, 3×3×3 k-mesh, bands at 7 k-points, spin-polarised): 47 s on 32 vCPUs (Intel Xeon).", "r²SCAN+U single point with independent-particle optics, 2 runs (18 atoms, 128 k-points, spin-polarised): 76 s (1 k-point for the optics, 47 empty bands) and 9.7 min (80 empty bands, k·p interpolation between the k-points) on 16 vCPUs (Intel Xeon).", "Together these used 3.3 vCPU-hours."]}}